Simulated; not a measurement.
{"formula": "AgInZrS4", "space_group": "Imma", "property": "dielectric response", "method": {"name": "r²SCAN perturbation theory, at 0 K", "program": "dft"}, "notes": ["In our tests on crystals that have gaps under 1.5 eV and no Pb or Bi, the electronic permittivity was up to 40% off.", "The indices and the reflectance, at normal incidence, hold well below the gap and above the vibrations, and the polarisability is by Clausius and Mossotti's relation. A single permittivity is a mean over directions, and the single index and the reflectance follow from the mean electronic permittivity. The principal indices are listed lowest first, and the birefringence is their spread.", "Tensors have x along a and y in the plane of a and b, and a Born tensor is that of the atom at its site's listed position, with a row for each direction of the field. An element's sites are numbered in the structure's order.", "The listed frequencies are harmonic, at Γ and transverse, with each degenerate set given once. Stability away from Γ wasn't calculated.", "The remaining notes are on the crystal's structure and ground state.", "r²SCAN puts Cu's and Ag's filled d levels too high, so such a compound's gap is typically 0.6 to 1.1 eV too narrow, and can close."], "caution": "Some of these results are doubtful; see the notes after them.", "values": {"static_permittivity": 26.3, "electronic_permittivity": 8.27, "ionic_permittivity": 18.0, "refractive_index": 2.88, "principal_refractive_indices": [2.816, 2.833, 2.976], "birefringence": 0.16, "reflectance_below_the_gap": 0.234, "electronic_polarisability_Å3_per_formula_unit": 26.9, "static_permittivity_tensor": [[34.7, 0, 0], [0, 19.5, 0], [0, 0, 24.6]], "electronic_permittivity_tensor": [[8.85, 0, 0], [0, 8.03, 0], [0, 0, 7.93]], "born_charges_e": [{"site": "Ag", "mean": 1.09, "tensor": [[1.04, 0, 0], [0, 1.15, 0], [0, 0, 1.08]]}, {"site": "In", "mean": 3.39, "tensor": [[2.69, 0, 0], [0, 3.83, 1.6], [0, 1.59, 3.66]]}, {"site": "Zr", "mean": 5.75, "tensor": [[7.55, 0, 1.37], [0, 4.11, 0], [0.66, 0, 5.59]]}, {"site": "S1", "mean": -2.8, "tensor": [[-3.7, 0, 0], [0, -2.57, -0.35], [0, -0.25, -2.13]]}, {"site": "S2", "mean": -2.32, "tensor": [[-1.94, 0, -0.31], [0, -1.98, 0], [-0.22, 0, -3.04]]}], "infrared_active_frequencies_cm-1": [32, 44, 56, 57, 60, 73, 125, 141, 142, 169, 178, 178, 205, 206, 229, 263, 307, 308, 316, 347], "permittivity_that_each_adds": [1.46, 0.99, 0.05, 1.11, 0.27, 0.44, 0.92, 3.1, 3.54, 0.06, 2.39, 0.72, 1.01, 0.04, 0.92, 0.4, 0.41, 0.02, 0.12, 0.01], "other_optical_frequencies_cm-1": [54, 70, 74, 75, 79, 154, 177, 186, 189, 218, 231, 261, 261, 268, 268, 296, 310, 325, 355], "highest_polar_longitudinal_frequency_cm-1": 349}, "structure": {"cell": {"a": 7.541, "b": 7.606, "c": 11.089}, "sites": [["Ag", "4e", 0, 0.25, 0.621], ["In", "4a", 0, 0, 0], ["Zr", "4c", 0.25, 0.25, 0.25], ["S", "8h", 0, 0.0195, 0.2469], ["S", "8i", 0.2334, 0.25, 0.0151]], "relaxed_in": "r²SCAN", "starting_structure": "a calculated one from the Alexandria database"}, "ground_state": {"method": "r²SCAN", "program": "dft", "energy_above_hull_meV_per_atom": 17, "magnetic_order": "none"}, "notes_on_the_results": {"notes": ["The k-mesh may be coarse for the vibrations. It wasn't refined further, since a small error in their forces would change the static permittivity by under 4%.", "The least direct gap is only 0.91 eV in r²SCAN, whose gaps are usually too narrow, so the electronic permittivity and the figures that grow with it may be too large. In our tests r²SCAN's ε∞ was 7% above measurement in GaAs, but 29% in Cu₂O, whose band edge has d states.", "Of the 18.0 that the ions add to the mean permittivity, 3.54 comes from the vibration at 142 cm⁻¹ (kinetic energy 48% S, 34% In and 14% Ag), 3.10 from that at 141 cm⁻¹ (42% Zr, 23% Ag, 22% S and 12% In) and 2.39 from that at 178 cm⁻¹ (67% S and 23% Zr). The lowest vibration that adds 0.1 or more is at 32 cm⁻¹ (77% In and 14% Zr), and adds 1.46. The polar vibrations' mean frequency, weighted by what each adds and taken over inverse squares, is 77 cm⁻¹.", "The lowest optical vibration's kinetic energy is 77% In and 14% Zr, and the highest one's 100% S.", "The structure's symmetry forbids piezoelectricity."], "on_the_method": {"known_error": "In our tests against measurements, in r²SCAN, electronic permittivities over 5, in transition metals' compounds, were typically 16% too high (12 crystals), and static ones from 20 to 40 were 16% off (20, mostly measured at room temperature)."}}, "run_times": {"this_property": ["r²SCAN DFPT Γ-point phonons, permittivity and Born charges with their ground state (14 atoms, 72 k-points, 6×6×6 k-mesh for the density and further k-points of its own for the field's response): 4.3 min on 16 vCPUs (Intel Xeon)."]}}